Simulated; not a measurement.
{"formula": "UNI", "space_group": "P4/nmm", "property": "orbital make-up of the electronic states", "method": {"name": "r²SCAN+rVV10, with Löwdin's projections of the states", "program": "our DFT code", "known_error": "In our tests on 61 crystals, our DFT code and VASP agreed within 0.05 eV on a centre and 1 point on a share nine times in ten, but another choice of orbitals often changes a share by 10 to 60% of itself, and typically moves a centre by 0.1 eV, or by 0.3 for an early metal's d and 0.7 for a metal's p."}, "notes": ["Our DFT code projects the states on free atoms' orbitals, made orthogonal by Löwdin's method, and our own script averages over energy, so counts and shares are approximate.", "A shell's centre is the mean energy of the middle 80% of its filled states, over all its element's atoms, and its marks are the means around their 10% and 90% points. Its count includes its share of the bonds, so a formally empty shell has one too.", "What a shell has below the lowest energy that is counted, as in the 2s bands of N, O and F, is left out, so its count can be short.", "Energies are from the Fermi level, and states are counted down to −12 eV. A shell may have gaps between its marks, so its centre is a mean and needn't be a level. Weight in a distant band can pull a mark far out, and the centre too.", "In reality the 5f states of U are much changed by spin–orbit coupling and by correlation, which are left out, so their figures are only a rough guide.", "Densities of states are of both spins, and are converged to about 5%, except beside narrow peaks and in dips. Those at the Fermi level are averaged over about 0.1 eV, so beside a steep edge they take in its tail.", "Most metals' empty p shells aren't projected on, so their neighbours' counts and shares take in part of that weight.", "The d shell of U is wide enough to take in part of the neighbours' states, so its weight in the filled states and at the Fermi level can be too high.", "These states are calculated without spin–orbit coupling, which would split I 5p.", "The remaining notes are on the crystal's structure and ground state.", "A partly filled 5f shell has several states in r²SCAN, and a calculation can end in one that is up to 0.1 eV per atom above the lowest, with another gap and another ranking of the magnetic orders. In our tests against measurement, r²SCAN bound U₂N₃ too strongly, by 0.12 to 0.15 eV per atom, though it had UN's formation energy right.", "The ground state's moments on uranium are the spins alone, without the orbital moments that spin–orbit coupling brings. The real moments on uranium, and their order, may be quite different, or they may vanish.", "r²SCAN+rVV10 can give a metal moments that are too large, or that the real one lacks, and can choose the wrong order."], "caution": "The crystal's structure or ground state is in some doubt; see the notes after the results.", "values": {"filled_shells": {"U 6d": {"electrons_per_atom": 1.8, "centre_eV": -4.48, "lower_mark_eV": -5.6, "upper_mark_eV": -2.4}, "U 5f": {"electrons_per_atom": 2.8, "centre_eV": -1.43, "lower_mark_eV": -4.0, "upper_mark_eV": -0.3}, "N 2p": {"electrons_per_atom": 3.7, "centre_eV": -4.11, "lower_mark_eV": -5.4, "upper_mark_eV": -2.7}, "I 5p": {"electrons_per_atom": 5.1, "centre_eV": -3.66, "lower_mark_eV": -5.2, "upper_mark_eV": -2.5}}, "states_at_the_fermi_level_per_eV_per_atom": 0.48, "mean_states_per_eV_per_atom_in_ranges_from_the_fermi_level": {"−1.5 to 0 eV": 0.44, "−0.3 to 0 eV": 0.36, "0 to 0.3 eV": 1.08, "0 to 1.5 eV": 1.43}, "shares_at_the_fermi_level_percent": {"U 5f": 92, "U 6d": 5, "I 5p": 2}, "states_at_the_fermi_level_per_eV_per_atom_of_its_element": {"U 6d": 0.076, "U 5f": 1.33, "N 2p": 0.007, "I 5p": 0.027}}, "structure": {"origin_choice": 2, "cell": {"a": 3.909, "c": 9.418}, "sites": [["U", "2c", 0.25, 0.25, 0.1218], ["N", "2a", 0.75, 0.25, 0], ["I", "2c", 0.25, 0.25, 0.669]], "relaxed_in": "r²SCAN+rVV10", "starting_structure": "a measured one from the Crystallography Open Database"}, "ground_state": {"method": "r²SCAN+rVV10", "program": "our DFT code", "energy_above_hull_meV_per_atom": 0, "magnetic_order": "ferromagnetic", "kind_of_order_is_decided_in_this_method": false}, "notes_on_the_results": {"notes": ["Within 1.5 eV of the Fermi level the density of states, per eV and atom and averaged over about 0.1 eV, is highest (2.98) at +1.30 eV. Unaveraged, it is under 0.002, as in a gap or a very light band, from about −1.93 to −1.03 eV.", "The remaining notes are on the crystal's structure and ground state.", "The magnetic order is undecided, since the lowest states are too close to rank with confidence.", "r²SCAN puts the filled 5f levels of uranium too high and the empty ones too low, which can close a gap, and then makes its magnetic order unreliable. Such salts are usually insulators, so the real crystal may well have a gap.", "Spin–orbit coupling takes the ground state's density of states at the Fermi level from 0.48 to 0.37 per eV per atom."]}, "run_times": {"this_property": ["Our DFT code, r²SCAN+rVV10 single point with density of states (6 atoms, 324 k-points, 2,023-point k-mesh for the density of states, spin-polarised): 22 s on 16 vCPUs (AMD EPYC)."]}}